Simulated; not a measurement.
{"formula": "PdCu2Ag", "space_group": "P4/mmm", "property": "optical response and colour of a metal", "method": {"name": "r²SCAN", "program": "dft", "known_error": "In our tests on 21 metals, its reflectance near 633 nm missed the measured one by 4 percentage points in the median, but by 19 to 28 in copper, TiN and AuAl₂, and in an earlier test by 38 in VN."}, "notes": ["The spectrum is that of independent particles, without local fields or spin–orbit coupling. The free electrons' damping isn't calculated, but taken as 0.1 eV. The transitions between bands are smeared by 0.1 eV, and their lifetimes, which would smooth peaks and dips, are left out.", "A reflectance is a flat surface's at normal incidence, and the colour is that of its mirror reflection in daylight. They and ε are means over polarisations. The film is free-standing and has that mean ε, and the sunlight is AM1.5G. The sphere is far smaller than the wavelength, and a value for a range is a mean over photon energy.", "r²SCAN puts the filled d bands of Cu and Ag too high, so any transitions from them begin too low, in a true metal by some tenths of an eV.", "The lowest plasmon is taken as the first energy at which ε₁ rises through zero with an ε₂ under 2, or under 5 if that zero is sharp."], "structure": {"cell": {"a": 3.966, "c": 3.501}, "sites": [["Pd", "1a", 0, 0, 0], ["Cu", "2e", 0, 0.5, 0.5], ["Ag", "1c", 0.5, 0.5, 0]], "relaxed_in": "r²SCAN", "starting_structure": "a calculated one from the Alexandria database"}, "values": {"unscreened_plasma_energy_of_free_electrons_eV": 6.98, "least_unscreened_plasma_energy_over_polarisations_eV": 6.71, "polarisation_of_plasmon_and_onset": "along c", "lowest_plasmon_eV": null, "interband_onset_eV": null, "reflectance_percent": {"450 nm": 54, "550 nm": 60, "633 nm": 64, "650 nm": 65}, "permittivity_at_633_nm": {"ε1": -9.4, "ε2": 15}, "interband_ε2": {"0.5 eV": 9.2, "0.75 eV": 8.3, "1 eV": 19, "1.25 eV": 26, "1.5 eV": 18, "2 eV": 14, "3 eV": 9.0, "5 eV": 4.8}, "plasmonic_quality_−ε1/ε2_at_633_nm": 0.64, "colour_CIELAB": {"L*": 82, "a*": 1, "b*": 5, "C*": 5}, "sunlight_absorbed_by_an_opaque_piece_percent": 31, "daylight_through_a_10_nm_film_percent": 31, "width_of_hyperbolic_range_eV": 0.0, "absorption_of_a_small_sphere_in_water_um2_per_um3": {"400 to 700 nm": 23, "700 to 1350 nm": 4.8}, "mean_interband_ε2_from_800_to_2500_nm": 17}, "ground_state": {"method": "r²SCAN", "program": "dft", "energy_above_hull_meV_per_atom": 59, "magnetic_order": "none"}, "notes_on_the_results": {"notes": ["The free electrons' plasma energy is 6.98 eV (6.7 across c and 7.5 along c). The plasmon is given for light polarised along c, where the crystal conducts best. That polarisation's ε₁ first rises through zero at 6.89 eV, but with an ε₂ of 2.7 that is too damped to count as a plasmon. With such a loss a zero counts only if its width is under a fifth of its energy, and this one's width is 4.31 eV. That polarisation has no plasmon up to 24 eV.", "Up to 8 eV, the mean ε₂ of the transitions between bands has a local peak of 27 at 1.2 eV. For light polarised along c, the ε₂ of the transitions between bands is already over 1 at 0.3 eV, the lowest energy that is looked at, so no onset is given.", "At 633 nm, depending on the polarisation, it reflects 65% across c and 62% along c, a contrast of 3 points.", "The absorption of a small sphere of it in water has no strong, clear peak between 0.5 and 5 eV, but rises to 96 μm² per μm³ by 5 eV. The sphere's plasmon needs ε₁ near −3.5 and a small ε₂.", "From 6.89 eV to 7.09 eV, ε₁ is negative for one polarisation and positive for another. But to count as hyperbolic it has to be larger in size than ε₂ in both, and no such range is 0.05 eV wide. Within that stretch it comes nearest at 6.98 eV, where ε is −0.12 + 2.7i across c and 0.12 + 2.7i along c."]}, "run_times": {"this_property": ["r²SCAN single point with independent-particle optics (4 atoms, 1,024 k-points, 61 bands, k·p interpolation between the k-points): 54 s on 4 vCPUs (Intel Xeon)."]}}